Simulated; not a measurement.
{"formula": "Ca2SeCl2", "space_group": "R-3m", "property": "spin–orbit splittings at the band edges", "method": {"name": "r²SCAN with spin–orbit coupling", "program": "dft", "known_error": "In our tests on 11 semiconductors with no atom heavier than tellurium, r²SCAN's split-off energies were typically 5% under the measured ones (in Carrier and Wei, arXiv:cond-mat/0403409), while its gaps are usually too narrow, and its spin splittings have had only one test against measurement (Sakano et al., arXiv:1205.3005)."}, "notes": ["The bands, and so the gap, were made self-consistent with spin–orbit coupling, with no atom moved.", "The crystal has an inversion, which with time reversal keeps every level twofold, so no band's spins are split.", "Coordinates of k are in the reciprocal axes of the conventional cell.", "The remaining notes are on the crystal's structure and ground state.", "The gap in r²SCAN+rVV10 is typically 20 to 30% too narrow, by our tests."], "caution": "Some of these results are doubtful; see the notes after them.", "structure": {"cell": {"a": 4.129, "c": 27.324}, "sites": [["Ca", "6c", 0, 0, 0.3968], ["Se", "3a", 0, 0, 0], ["Cl", "6c", 0, 0, 0.2201]], "relaxed_in": "r²SCAN+rVV10", "starting_structure": "a calculated one from the Alexandria database"}, "values": {"r²SCAN_gap_without_the_coupling_eV": 3.73, "r²SCAN_gap_with_the_coupling_eV": 3.61, "valence_top_at": "Γ", "conduction_bottom_at": "zone-boundary point k = (0, 0.5, 1)", "valence_spin_splitting_meV": 0, "valence_spin_splitting_coefficient_α_eV_Å": 0, "conduction_spin_splitting_meV": 0, "conduction_spin_splitting_coefficient_α_eV_Å": 0}, "ground_state": {"method": "r²SCAN+rVV10", "program": "dft", "energy_above_hull_meV_per_atom": 24, "magnetic_order": "none"}, "notes_on_the_results": {"notes": ["Without the coupling, the valence edge at Γ has three levels within 557 meV. With it, the second pair of levels there lies 194 meV lower than the first, and the third 711 meV lower. The closest fit to one threefold level has a split-off energy of 327 meV. That doesn't count as a value, since levels so far apart may be unrelated, and fit by chance.", "Without the coupling, the conduction edge isn't a threefold level that lies clear of the other bands, so it gets no split-off energy."]}, "run_times": {"this_property": ["r²SCAN single point, 2 runs (5 atoms): 5 s (100 k-points) and 29 s (392 k-points) on 4 vCPUs (Intel Xeon).", "r²SCAN single point with band energies, 2 runs (5 atoms, 100 k-points): 6 s (bands at 8 k-points) and 30 s (bands at 50 k-points) on 4 vCPUs (Intel Xeon).", "r²SCAN+SOC single point with band energies (5 atoms, 100 k-points, with a search for the band edges over many further k-points): 8 s on 16 vCPUs (Intel Xeon).", "Together these used 6.8 vCPU-minutes."]}}